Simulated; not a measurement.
{"formula": "Ca2Cu3O5", "space_group": "Immm", "property": "a calculation that gave no result", "of": {"calculation": "magnetocrystalline anisotropy", "settings": {"functional": "r2SCAN", "self-consistent": false}}, "method": {"name": "magnetocrystalline anisotropy, for the crystal as relaxed in r²SCAN+U (U = 3 eV on Cu)", "program": "dft"}, "notes": ["The remaining notes are on the crystal's structure and ground state.", "In our tests on ten oxides and oxychlorides of divalent Cu, the gap in r²SCAN with a U missed measured ones by 0.4 eV on average, and was from 1.0 too narrow to 0.4 too wide.", "r²SCAN+U can choose the wrong magnetic order, or give one to a crystal that really has none."], "caution": "The crystal's structure or ground state is in some doubt; see the notes after the results.", "structure": {"cell": {"a": 3.151, "b": 3.86, "c": 18.509}, "sites": [["Ca", "4i", 0, 0, 0.3966], ["Cu", "2a", 0, 0, 0], ["Cu", "4i", 0, 0, 0.2094], ["O", "2d", 0.5, 0, 0.5], ["O", "4i", 0, 0, 0.1035], ["O", "4j", 0.5, 0, 0.2902]], "relaxed_in": "r²SCAN+U (U = 3 eV on Cu)", "starting_structure": "a calculated one from the Open Quantum Materials Database"}, "ground_state": {"method": "r²SCAN+U", "program": "dft", "energy_above_hull_meV_per_atom": 52, "magnetic_order": "antiferromagnetic"}, "notes_on_the_results": {"notes": ["The anisotropy is not settled, since second variation couldn't be solved, and self-consistent runs alone aren't made for an order of so low a symmetry. The finest k-mesh has 72 points, with a smearing of 0.05 eV.", "The remaining notes are on the crystal's structure and ground state.", "Another structure of this formula, one built by analogy in space group Cmmm, lies 22 meV per atom below the crystal."]}, "run_times": {"this_calculation": ["r²SCAN single point with force-theorem magnetic anisotropy, stopped by an error (20 atoms, 48 k-points, spin-polarised): 36 s on 16 vCPUs (AMD EPYC).", "r²SCAN single point (20 atoms, 48 k-points, spin-polarised): 41 s on 4 vCPUs (AMD EPYC).", "r²SCAN single point (20 atoms, 72 k-points, spin-polarised): 19 s on 16 vCPUs (AMD EPYC).", "pymatgen, Ewald sums of magnetic dipoles: 1 s on 4 vCPUs (AMD EPYC).", "Together these used 17 vCPU-minutes."]}}